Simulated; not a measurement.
{"formula": "Ba3V2Se8", "space_group": "R-3m", "property": "infrared spectrum", "method": {"name": "r²SCAN+rVV10, from the harmonic vibrations at Γ and the Born charges, with the response to a field in r²SCAN", "program": "dft", "known_error": "In our tests of r²SCAN on 200 measured infrared and Raman lines of 41 crystals, half of the frequencies were within 1.6% and nine in ten within 7%, soft ones worst, but no intensity was compared with a measurement."}, "notes": ["By symmetry, the optical modes are 5A1g + 6Eg, seen in Raman spectra alone; 5A2u + 6Eu, seen in infrared spectra alone; and A1u + A2g, seen in neither.", "Only a few kinds of bond are examined in naming a mode's motion, so it may also stretch others.", "The lines are at their harmonic, transverse frequencies, and a negative one is imaginary. Stability away from Γ wasn't calculated. Intensities are areas, averaged over directions and for a mole of the formula as it's written. A relative one has the largest as 100, and is null where symmetry forbids the line. Brackets give the direction of the field that is absorbed. Only the main shares of the kinetic energy are given."], "caution": "Some of these results are doubtful; see the notes after them.", "values": {"infrared_active_lines": 11, "strongest_line_cm-1": null, "as_calculated_for_the_unstable_structure": {"strongest_line_cm-1": 373, "its_intensity_km_per_mol": 1735, "total_intensity_km_per_mol": 3357, "highest_polar_longitudinal_frequency_cm-1": 427, "lines": [{"frequency_cm-1": -31, "symmetry": "Eu (⊥ c)", "relative_intensity": 5, "raman_active": false, "kinetic_energy": "Ba 52%, Se 48%"}, {"frequency_cm-1": 38, "symmetry": "A2g", "relative_intensity": null, "raman_active": false, "kinetic_energy": "Se 100%", "motion": "turns VSe₄ groups"}, {"frequency_cm-1": 48, "symmetry": "Eg", "relative_intensity": null, "raman_active": true, "kinetic_energy": "Se 62%, Ba 36%"}, {"frequency_cm-1": 51, "symmetry": "Eg", "relative_intensity": null, "raman_active": true, "kinetic_energy": "Se 91%", "motion": "shifts VSe₄ groups"}, {"frequency_cm-1": 52, "symmetry": "Eu (⊥ c)", "relative_intensity": 0, "raman_active": false, "kinetic_energy": "Ba 60%, Se 40%"}, {"frequency_cm-1": 53, "symmetry": "A1u", "relative_intensity": null, "raman_active": false, "kinetic_energy": "Se 100%", "motion": "turns VSe₄ groups"}, {"frequency_cm-1": 64, "symmetry": "Eu (⊥ c)", "relative_intensity": 27, "raman_active": false, "kinetic_energy": "Se 54%, Ba 45%"}, {"frequency_cm-1": 67, "symmetry": "A1g", "relative_intensity": null, "raman_active": true, "kinetic_energy": "Ba 46%, Se 44%"}, {"frequency_cm-1": 71, "symmetry": "Eg", "relative_intensity": null, "raman_active": true, "kinetic_energy": "Ba 60%, Se 35%"}, {"frequency_cm-1": 82, "symmetry": "A2u (∥ c)", "relative_intensity": 0, "raman_active": false, "kinetic_energy": "Ba 95%"}, {"frequency_cm-1": 98, "symmetry": "Eg", "relative_intensity": null, "raman_active": true, "kinetic_energy": "Se 98%", "motion": "bends VSe₄ groups"}, {"frequency_cm-1": 104, "symmetry": "A1g", "relative_intensity": null, "raman_active": true, "kinetic_energy": "Se 52%, Ba 46%"}, {"frequency_cm-1": 106, "symmetry": "Eu (⊥ c)", "relative_intensity": 6, "raman_active": false, "kinetic_energy": "Se 88%", "motion": "bends VSe₄ groups"}, {"frequency_cm-1": 106, "symmetry": "A2u (∥ c)", "relative_intensity": 17, "raman_active": false, "kinetic_energy": "Ba 62%, Se 36%"}, {"frequency_cm-1": 133, "symmetry": "Eu (⊥ c)", "relative_intensity": 0, "raman_active": false, "kinetic_energy": "Se 88%", "motion": "bends VSe₄ groups"}, {"frequency_cm-1": 136, "symmetry": "Eg", "relative_intensity": null, "raman_active": true, "kinetic_energy": "Se 87%", "motion": "bends VSe₄ groups"}, {"frequency_cm-1": 137, "symmetry": "A1g", "relative_intensity": null, "raman_active": true, "kinetic_energy": "Se 78%", "motion": "bends VSe₄ groups"}, {"frequency_cm-1": 139, "symmetry": "A2u (∥ c)", "relative_intensity": 5, "raman_active": false, "kinetic_energy": "Se 80%", "motion": "bends VSe₄ groups"}, {"frequency_cm-1": 265, "symmetry": "A1g", "relative_intensity": null, "raman_active": true, "kinetic_energy": "Se 100%", "motion": "stretches V–Se symmetrically"}, {"frequency_cm-1": 266, "symmetry": "A2u (∥ c)", "relative_intensity": 0, "raman_active": false, "kinetic_energy": "Se 100%", "motion": "stretches V–Se symmetrically"}, {"frequency_cm-1": 373, "symmetry": "Eu (⊥ c)", "relative_intensity": 100, "raman_active": false, "kinetic_energy": "V 72%, Se 28%", "motion": "stretches V–Se antisymmetrically"}, {"frequency_cm-1": 375, "symmetry": "Eg", "relative_intensity": null, "raman_active": true, "kinetic_energy": "V 73%, Se 27%", "motion": "stretches V–Se antisymmetrically"}, {"frequency_cm-1": 413, "symmetry": "A2u (∥ c)", "relative_intensity": 32, "raman_active": false, "kinetic_energy": "V 73%, Se 26%", "motion": "stretches V–Se antisymmetrically"}, {"frequency_cm-1": 416, "symmetry": "A1g", "relative_intensity": null, "raman_active": true, "kinetic_energy": "V 74%, Se 26%", "motion": "stretches V–Se antisymmetrically"}]}}, "structure": {"cell": {"a": 6.942, "c": 27.347}, "sites": [["Ba", "3a", 0, 0, 0], ["Ba", "6c", 0, 0, 0.2099], ["V", "6c", 0, 0, 0.4075], ["Se", "6c", 0, 0, 0.3251], ["Se", "18h", 0.1595, 0.8405, 0.1052]], "relaxed_in": "r²SCAN+rVV10", "starting_structure": "a calculated one from the Open Quantum Materials Database"}, "ground_state": {"method": "r²SCAN+rVV10", "program": "dft", "energy_above_hull_meV_per_atom": 14, "magnetic_order": "none"}, "notes_on_the_results": {"notes": ["No line or strength counts as a value, since the structure is unstable.", "The Born charges, as means over directions and each element's atoms, are 3.10 for Ba, 3.01 for V and −1.92 for Se. A line's dipole needn't follow from the mean Born charges, since their principal values run from 2.10 to 3.81 for Ba, from 2.30 to 3.37 for V and from −3.85 to −0.73 for Se.", "An imaginary frequency means that in r²SCAN+rVV10 the crystal would distort along that vibration. Moving the atoms along the vibration at 31i cm⁻¹ would lower the space group to Cm or C2, or further, depending on how its components are combined.", "The remaining notes are on the crystal's structure and ground state.", "At its size, the gap in r²SCAN+rVV10 is typically 20 to 40% too narrow, by our tests, and can be under half the real one."]}, "run_times": {"this_property": ["r²SCAN+rVV10 finite-difference Γ-point phonons with their ground state (13 atoms, 108 k-points): 13 min on 4 vCPUs (Intel Xeon Platinum 8124M).", "r²SCAN+rVV10 finite-difference Γ-point phonons with their ground state (13 atoms, 245 k-points): 13 s on one H100 GPU.", "r²SCAN DFPT permittivity and Born charges with their ground state (13 atoms, 108 k-points, further k-points of its own for the field's response): 57 s on 16 vCPUs (AMD EPYC).", "Together these used 66 vCPU-minutes and 13 s of an H100."]}}